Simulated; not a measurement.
{"formula": "La7Y5Nb4O28", "space_group": "Pm", "property": "relaxed structure and formation energy", "method": {"name": "r²SCAN", "program": "dft", "known_error": "On oxides and halides in our tests, it missed measured formation enthalpies by 0.07 eV per atom and volumes by 1% on average. Its competing phases and elements may have used any of our builds. Put on one zero, their energies agreed within 0.13 meV per atom in nine of ten, but about one magnetic run in fifty ended in another state."}, "notes": ["A learned potential took the relaxation's first steps, and DFT finished it. No distortion of lower symmetry was looked for, except any that an order of spins or orbitals brings, so the crystal may be unstable against one.", "The hull is built from a list of measured and predicted phases of these elements, in the same method. Most of those were relaxed by a learned potential and then loosely by DFT, which in a few left the potential's cell as it was.", "In our tests the cohesive energies of 22 transition metals missed by 0.4 eV per atom on average, and a compound carries its elements' errors in proportion.", "A label such as La1 counts that element's sites, in the structure's order.", "In a wide-gap oxide of Ti, V, Nb, Ta, Mo or W, the gap in r²SCAN is typically 0 to 15% below the measured edge of absorption, by our tests."], "caution": "Some of these results are doubtful; see the notes after them.", "structure": {"cell": {"a": 6.581, "b": 7.7, "c": 12.609, "beta": 100.09}, "sites": [["La", "1a", 0, 0, 0], ["La", "1a", 0.2392, 0, 0.7635], ["La", "1a", 0.5055, 0, 0.4957], ["La", "2c", 0.2208, 0.2531, 0.2497], ["La", "2c", 0.7236, 0.2558, 0.749], ["Y", "1a", 0.7367, 0, 0.2625], ["Y", "1b", 0.2059, 0.5, 0.7298], ["Y", "1b", 0.4348, 0.5, 0.4953], ["Y", "1b", 0.7061, 0.5, 0.2293], ["Y", "1b", 0.9402, 0.5, 0.9978], ["Nb", "2c", 0.4743, 0.2544, 0.9992], ["Nb", "2c", 0.9686, 0.2554, 0.4946], ["O", "1a", 0.0167, 0, 0.1879], ["O", "1a", 0.3995, 0, 0.9713], ["O", "1a", 0.4332, 0, 0.3113], ["O", "1a", 0.5305, 0, 0.6823], ["O", "1a", 0.8955, 0, 0.4694], ["O", "1a", 0.9208, 0, 0.8152], ["O", "1b", 0.0044, 0.5, 0.1752], ["O", "1b", 0.068, 0.5, 0.525], ["O", "1b", 0.4301, 0.5, 0.314], ["O", "1b", 0.5023, 0.5, 0.6726], ["O", "1b", 0.5697, 0.5, 0.0363], ["O", "1b", 0.9325, 0.5, 0.8165], ["O", "2c", 0.0594, 0.2312, 0.6541], ["O", "2c", 0.1974, 0.2891, 0.0324], ["O", "2c", 0.2542, 0.232, 0.4573], ["O", "2c", 0.3806, 0.2903, 0.8423], ["O", "2c", 0.5747, 0.2164, 0.1545], ["O", "2c", 0.6925, 0.2919, 0.5261], ["O", "2c", 0.7579, 0.2367, 0.9589], ["O", "2c", 0.8749, 0.2811, 0.3379]], "relaxed_in": "r²SCAN", "before_relaxation": {"source": "a guess, made by putting other elements into another crystal's structure, and relaxing or resizing it with learned potentials", "space_group": "P1", "cell": {"a": 6.576, "b": 7.717, "c": 12.588, "alpha": 89.96, "beta": 79.97, "gamma": 89.98}, "sites": [["La", "1a", 0, 0, 0], ["La", "1a", 0.0005, 0.4945, 0.9996], ["La", "1a", 0.2209, 0.7502, 0.7493], ["La", "1a", 0.4967, 0.0034, 0.4992], ["La", "1a", 0.4983, 0.4916, 0.4989], ["La", "1a", 0.7167, 0.7507, 0.2457], ["La", "1a", 0.9815, 0.7496, 0.5126], ["Y", "1a", 0.0135, 0.2494, 0.4795], ["Y", "1a", 0.2779, 0.2496, 0.7475], ["Y", "1a", 0.4835, 0.7487, 0.0123], ["Y", "1a", 0.513, 0.25, 0.9793], ["Y", "1a", 0.7846, 0.2502, 0.2449], ["Nb", "1a", 0.2506, 0.0203, 0.245], ["Nb", "1a", 0.2543, 0.5086, 0.2437], ["Nb", "1a", 0.7429, 0.0189, 0.7497], ["Nb", "1a", 0.7476, 0.5091, 0.7478], ["O", "1a", 0.0213, 0.4605, 0.7823], ["O", "1a", 0.0222, 0.0381, 0.782], ["O", "1a", 0.1493, 0.2512, 0.2752], ["O", "1a", 0.1583, 0.5175, 0.4027], ["O", "1a", 0.1606, 0.979, 0.4034], ["O", "1a", 0.2029, 0.7475, 0.9377], ["O", "1a", 0.2142, 0.2472, 0.9252], ["O", "1a", 0.2872, 0.2485, 0.5658], ["O", "1a", 0.2988, 0.7464, 0.5646], ["O", "1a", 0.3275, 0.7508, 0.2182], ["O", "1a", 0.3441, 0.4667, 0.0873], ["O", "1a", 0.347, 0.0294, 0.0875], ["O", "1a", 0.461, 0.9863, 0.7067], ["O", "1a", 0.4623, 0.5121, 0.709], ["O", "1a", 0.5272, 0.4575, 0.2758], ["O", "1a", 0.5283, 0.0423, 0.2761], ["O", "1a", 0.6436, 0.5323, 0.9036], ["O", "1a", 0.6436, 0.9618, 0.9022], ["O", "1a", 0.6467, 0.2506, 0.7873], ["O", "1a", 0.6888, 0.7479, 0.4324], ["O", "1a", 0.7164, 0.2478, 0.4224], ["O", "1a", 0.7871, 0.7473, 0.061], ["O", "1a", 0.7897, 0.2476, 0.0635], ["O", "1a", 0.8215, 0.75, 0.719], ["O", "1a", 0.8383, 0.4574, 0.5918], ["O", "1a", 0.8393, 0.0395, 0.5917], ["O", "1a", 0.9671, 0.5181, 0.2072], ["O", "1a", 0.9667, 0.9806, 0.2059]]}}, "values": {"formation_energy_eV_per_atom": -3.615, "energy_above_hull_meV_per_atom": 0, "cohesive_energy_eV_per_atom": 7.1, "band_gap_eV": 3.45, "density_g_per_cm3": 5.9, "volume_Å3_per_atom": 14.3, "magnetic_order": "none", "dimensions_of_bonding": 3, "is_polar": true, "nearest_neighbours_Å": {"Nb–O": 1.95, "Y–O": 2.19, "La–O": 2.29}, "neighbours": {"La1, La2 and La3": "7 O at 2.29 to 2.72 Å", "La4 and La5": "8 O at 2.40 to 2.81 Å [distorted LaO₈ cube]", "Y1, Y2, Y3, Y4 and Y5": "7 O at 2.19 to 2.63 Å", "Nb1 and Nb2": "6 O at 1.95 to 2.04 Å [NbO₆ octahedron, angles 81 to 98°]", "O1 and O3": "1 Y at 2.19 to 2.21 Å and 3 La at 2.29 to 2.44 Å", "O2": "2 Nb at 2.04 Å (148° apart) and 2 La at 2.65 and 2.72 Å", "O4 and O6": "4 La at 2.30 to 2.43 Å", "O5": "2 Nb at 2.04 Å (150° apart), 1 Y at 2.63 Å and 1 La at 2.64 Å", "O7, O9, O10 and O12": "2 Y at 2.19 to 2.28 Å and 2 La at 2.40 to 2.47 Å", "O8 and O11": "2 Nb at 2.01 to 2.02 Å (139° apart) and 2 Y at 2.44 to 2.58 Å", "O13, O14, O15, O16, O18 and O19": "1 Nb at 1.95 to 2.02 Å, 1 Y at 2.32 to 2.41 Å and 2 La at 2.42 to 2.80 Å", "O17 and O20": "1 Nb at 1.97 to 1.98 Å, 2 Y at 2.29 to 2.47 Å and 1 La at 2.71 to 2.81 Å"}, "shortest_distances_of_other_pairs_Å": {"Y–Y": 3.53, "La–Y": 3.54, "Y–Nb": 3.57, "La–La": 3.61, "La–Nb": 3.63, "Nb–Nb": 3.77}, "lowest_mixture_of_other_formulas": [{"formula": "La3NbO7", "space_group": "Pnma", "share_of_atoms": 0.375, "formation_energy_eV_per_atom": -3.578, "structure_is_from": "the Materials Project"}, {"formula": "LaNbO4", "space_group": "C2/c", "share_of_atoms": 0.341, "formation_energy_eV_per_atom": -3.424, "structure_is_from": "the Materials Project"}, {"formula": "Y2O3", "space_group": "Ia-3", "share_of_atoms": 0.284, "formation_energy_eV_per_atom": -3.871, "structure_is_from": "the Materials Project"}], "energy_above_that_mixture_meV_per_atom": -6}, "notes_on_the_results": {"notes": ["The crystal's relaxation began in space group P1 with 44 atoms in the primitive cell, and ended within 0.03 Å of the higher symmetry of space group Pm.", "Through its 7 to 8 O, each La shares edges with 4 to 6 La, 2 to 6 Y and 2 Nb, and corners with 0 to 1 La, 0 to 1 Y and 0 to 2 Nb. Through its 7 O, Y1 shares edges with 5 La, 2 Y and 2 Nb, and corners with 1 La and 2 Nb. Through their 7 O, Y2, Y3 and Y5 each share edges with 6 La, 1 Y and 2 Nb, and corners with 1 Y and 2 Nb. Through its 7 O, Y4 shares edges with 4 La, 3 Y and 2 Nb, and corners with 1 Y and 2 Nb. Through its 6 O, Nb1 shares edges with 4 La and 2 Y, and corners with 1 La, 3 Y and 2 Nb (Nb–O–Nb 139 to 148°). Through its 6 O, Nb2 shares edges with 3 La and 3 Y, and corners with 2 La, 2 Y and 2 Nb (Nb–O–Nb 139 to 150°).", "The formation energy is relative to double hcp La, hcp Y (ferromagnetic in r²SCAN, unlike the real metal; the moments lower that metal by about 40 meV per Y atom), bcc Nb and O₂ molecules.", "No other structure of this formula was found to lie lower.", "No moments survive from a start with parallel spins.", "Whether the band gap is direct is left open, since the calculated cell is nearly 2 copies of a smaller one, whose bands it folds together."]}, "run_times": {"relaxation_and_ground_state": ["The learned potential PET-MAD, first guess at the structure, which DFT may not use (44 atoms): 21 s on 4 vCPUs (AMD EPYC).", "r²SCAN single point (44 atoms, 18 k-points, spin-polarised): 29 s on 16 vCPUs (AMD EPYC).", "r²SCAN relaxation, 2 runs (44 atoms): 48 s (18 k-points, 10 steps) and 56 s (72 k-points, 2 steps) on 16 vCPUs (AMD EPYC).", "r²SCAN single point with band energies, 2 runs (44 atoms, 18 k-points): 48 s (bands at 44 k-points) and 91 s (bands at 95 k-points) on 16 vCPUs (AMD EPYC).", "Together these used 74 vCPU-minutes."]}}